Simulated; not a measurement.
{"series": "the vacancy at site 103 in a stack of nitrided SiO₂ on Si(110), and in stacks of the same bonding, by the channel's share of Ge", "what_changes": "the channel's share of Ge", "about": "These values are gathered from the members' own records, and the series may have further members that aren't given here. A pair of members is compared in the methods that have both. The methods disagree on it if two put it in opposite orders, each by more than any stated margin, and it's otherwise too close to tell if one is within that margin. Signs are counted likewise. A percentage is null where the mean size is within the margin. Agreement between methods doesn't show that they're right.", "quantities": [{"quantity": "the level +2/+1, in eV over the valence edge that each member names", "methods_and_checks": ["Plane-wave PAW DFT, with waves that fade out about a cutoff of 510 eV and end at 561, the one k-point (¼, ¼, ¼) and 0.01 eV of Gaussian smearing. The meta-GGA r²SCAN and the screened hybrid HSE06 each relaxed all the atoms, at a fixed lattice. Each cell is a periodic stack of 200 to 350 atoms or so, and a charge's images are corrected for in a model of layered dielectrics. Each charge has the lowest form that a search found near that site with the charge kept at the defect. Where a level lies outside the stack's gap, one of its charges is only metastable, and may lie several eV over a form that gives its carrier to the bands. A layer's band edges are calculated apart, in the same functional on a k-mesh, and lined up by the potential at its inner atoms. They are the bulk material's, and lack a thin layer's confinement, though a monolayer's are those of the lone sheet. A crystal's have r²SCAN's shift from spin–orbit coupling, which nothing else has, and a glass's lie in the tails of its bands. Against 10 measured levels of dangling bonds at Si and SiC under SiO₂, HSE06 was 0.58 eV off on average (28% of the gap). That failed our check, as it did no better between like cases than predicting no change. On Si its +1/0 levels were on average 0.31 eV too low (28%), and its 0/−1 levels 0.13 eV too high (12%). On SiC those of a C adatom over a second-layer C, which may not be the measured centre, were 2.01 eV too high (62%). Against 46 measured levels of main-group defects in bulk crystals, placed in the middle of such stacks' channels, HSE06 gave a value for 43, and was 0.13 eV off on average (7% of the gap). That missed our marks, but beat predicting no change between like cases. Against 24 measured levels of transition metals placed likewise, HSE06 was 0.18 eV off on average (13% of the gap). That passed our check. Against 9 measured levels in insulators, which are less surely assigned, HSE06 gave a value for 7, and was 0.54 eV off on average (8% of the insulator's calculated gap), mostly too low. That missed our marks, but beat predicting no change between like cases. Against 36 measured valence offsets at insulators, HSE06 was 0.73 eV off on average (36% of their size), mostly too low. That missed our marks, but beat predicting no change between like cases. HSE06's isotropic hyperfine couplings were a median of 22% from 9 measured ones. That missed our marks, but beat predicting no change between like cases."], "members": [{"member": "0%: a vacancy of Si, 2.7 Å into the Si from interface 1, Si(110) under nitrided SiO₂ (at Si103, which was bonded to four Si), from the valence edge of Si", "note": "In r²SCAN charge +2 lies 0.78 eV lower, by its relaxation alone, once the defect has moved to a site nearby, which isn't counted here. In r²SCAN charge +1 lies 0.51 eV lower, by its relaxation alone, once the defect has moved to a site nearby, which isn't counted here. In r²SCAN charge −2 lies 0.11 eV lower, by its relaxation alone, once the defect has moved to a site nearby, which isn't counted here. In HSE06's charge 0 a neighbouring Si has moved into the vacant site and left its own, which makes another defect. So a level between such a charge and another joins two different defects. In HSE06 these atoms have left their sites in the clean stack, by up to 2.1 Å: in charge +2, +1 and 0, O220. The energies and levels of such a charge include that rearrangement. In HSE06's charge +2, +1 and 0 the defect's rebonding has left Si150 short of a bond, about 5 Å away and 2.6 Å into the amorphous SiO₂ from interface 1, Si(110) under nitrided SiO₂. A carrier on such an atom counts as staying at the defect, but the place given doesn't follow it there.", "HSE06": -0.19, "HISS": -0.11, "TASK": -0.47, "r²SCAN": -0.31}, {"member": "25%: a vacancy of Si, 2.7 Å into the Si₀.₇₅Ge₀.₂₅ from interface 1, strained Si₀.₇₅Ge₀.₂₅(110) under nitrided SiO₂ (at Si103, which was bonded to two Ge and two Si), from the valence edge of Si₀.₇₅Ge₀.₂₅", "note": "In r²SCAN charge +2 lies 1.03 eV lower, by its relaxation alone, once the defect has moved to a site nearby, which isn't counted here. In r²SCAN charge +1 lies 0.36 eV lower, by its relaxation alone, once the defect has moved to a site nearby, which isn't counted here. In r²SCAN charge 0 lies 1.21 eV lower, by its relaxation alone, once the defect has moved to a site nearby, which isn't counted here. In HSE06's charge 0 a neighbouring Si has moved into the vacant site and left its own, which makes another defect. So a level between such a charge and another joins two different defects. In HSE06 these atoms have left their sites in the clean stack, by up to 2.0 Å: in charge +2, +1 and 0, O220. The energies and levels of such a charge include that rearrangement. In charge +2, +1, 0 and −2 the atoms ended in different forms in HSE06 and r²SCAN, so part of their difference is one of structure. In HSE06's charge +2, +1 and 0 the defect's rebonding has left Si150 short of a bond, about 5 Å away and 2.6 Å into the amorphous SiO₂ from interface 1, strained Si₀.₇₅Ge₀.₂₅(110) under nitrided SiO₂. A carrier on such an atom counts as staying at the defect, but the place given doesn't follow it there.", "HSE06": -0.37, "HISS": -0.3, "TASK": -0.61, "r²SCAN": -0.94}], "agreement": {"margin": 0.05, "HISS against HSE06": {"on_each_member's_sign": {"agree": 2, "disagree": 0}, "on_each_pair's_order": {"agree": 1, "disagree": 0}, "mean_difference": 0.075, "mean_absolute_difference_as_percent_of_the_mean_size": 26.8, "mean_absolute_difference_in_changes_between_members_as_percent_of_their_mean_size": 5.6}, "TASK against HSE06": {"on_each_member's_sign": {"agree": 2, "disagree": 0}, "on_each_pair's_order": {"agree": 1, "disagree": 0}, "mean_difference": -0.26, "mean_absolute_difference_as_percent_of_the_mean_size": 92.9, "mean_absolute_difference_in_changes_between_members_as_percent_of_their_mean_size": 22.2}, "r²SCAN against HSE06": {"on_each_member's_sign": {"agree": 2, "disagree": 0}, "on_each_pair's_order": {"agree": 1, "disagree": 0}, "mean_difference": -0.345, "mean_absolute_difference_as_percent_of_the_mean_size": 123.2, "mean_absolute_difference_in_changes_between_members_as_percent_of_their_mean_size": 250.0}}}, {"quantity": "the level +1/0, in eV over the valence edge that each member names", "methods_and_checks": ["Plane-wave PAW DFT, with waves that fade out about a cutoff of 510 eV and end at 561, the one k-point (¼, ¼, ¼) and 0.01 eV of Gaussian smearing. The meta-GGA r²SCAN and the screened hybrid HSE06 each relaxed all the atoms, at a fixed lattice. Each cell is a periodic stack of 200 to 350 atoms or so, and a charge's images are corrected for in a model of layered dielectrics. Each charge has the lowest form that a search found near that site with the charge kept at the defect. Where a level lies outside the stack's gap, one of its charges is only metastable, and may lie several eV over a form that gives its carrier to the bands. A layer's band edges are calculated apart, in the same functional on a k-mesh, and lined up by the potential at its inner atoms. They are the bulk material's, and lack a thin layer's confinement, though a monolayer's are those of the lone sheet. A crystal's have r²SCAN's shift from spin–orbit coupling, which nothing else has, and a glass's lie in the tails of its bands. Against 10 measured levels of dangling bonds at Si and SiC under SiO₂, HSE06 was 0.58 eV off on average (28% of the gap). That failed our check, as it did no better between like cases than predicting no change. On Si its +1/0 levels were on average 0.31 eV too low (28%), and its 0/−1 levels 0.13 eV too high (12%). On SiC those of a C adatom over a second-layer C, which may not be the measured centre, were 2.01 eV too high (62%). Against 46 measured levels of main-group defects in bulk crystals, placed in the middle of such stacks' channels, HSE06 gave a value for 43, and was 0.13 eV off on average (7% of the gap). That missed our marks, but beat predicting no change between like cases. Against 24 measured levels of transition metals placed likewise, HSE06 was 0.18 eV off on average (13% of the gap). That passed our check. Against 9 measured levels in insulators, which are less surely assigned, HSE06 gave a value for 7, and was 0.54 eV off on average (8% of the insulator's calculated gap), mostly too low. That missed our marks, but beat predicting no change between like cases. Against 36 measured valence offsets at insulators, HSE06 was 0.73 eV off on average (36% of their size), mostly too low. That missed our marks, but beat predicting no change between like cases. HSE06's isotropic hyperfine couplings were a median of 22% from 9 measured ones. That missed our marks, but beat predicting no change between like cases."], "members": [{"member": "0%: a vacancy of Si, 2.7 Å into the Si from interface 1, Si(110) under nitrided SiO₂ (at Si103, which was bonded to four Si), from the valence edge of Si", "note": "In r²SCAN charge +2 lies 0.78 eV lower, by its relaxation alone, once the defect has moved to a site nearby, which isn't counted here. In r²SCAN charge +1 lies 0.51 eV lower, by its relaxation alone, once the defect has moved to a site nearby, which isn't counted here. In r²SCAN charge −2 lies 0.11 eV lower, by its relaxation alone, once the defect has moved to a site nearby, which isn't counted here. In HSE06's charge 0 a neighbouring Si has moved into the vacant site and left its own, which makes another defect. So a level between such a charge and another joins two different defects. In HSE06 these atoms have left their sites in the clean stack, by up to 2.1 Å: in charge +2, +1 and 0, O220. The energies and levels of such a charge include that rearrangement. In HSE06's charge +2, +1 and 0 the defect's rebonding has left Si150 short of a bond, about 5 Å away and 2.6 Å into the amorphous SiO₂ from interface 1, Si(110) under nitrided SiO₂. A carrier on such an atom counts as staying at the defect, but the place given doesn't follow it there.", "HSE06": 0.05, "HISS": 0.35, "TASK": -0.22, "r²SCAN": -0.15}, {"member": "25%: a vacancy of Si, 2.7 Å into the Si₀.₇₅Ge₀.₂₅ from interface 1, strained Si₀.₇₅Ge₀.₂₅(110) under nitrided SiO₂ (at Si103, which was bonded to two Ge and two Si), from the valence edge of Si₀.₇₅Ge₀.₂₅", "note": "In r²SCAN charge +2 lies 1.03 eV lower, by its relaxation alone, once the defect has moved to a site nearby, which isn't counted here. In r²SCAN charge +1 lies 0.36 eV lower, by its relaxation alone, once the defect has moved to a site nearby, which isn't counted here. In r²SCAN charge 0 lies 1.21 eV lower, by its relaxation alone, once the defect has moved to a site nearby, which isn't counted here. In HSE06's charge 0 a neighbouring Si has moved into the vacant site and left its own, which makes another defect. So a level between such a charge and another joins two different defects. In HSE06 these atoms have left their sites in the clean stack, by up to 2.0 Å: in charge +2, +1 and 0, O220. The energies and levels of such a charge include that rearrangement. In charge +2, +1, 0 and −2 the atoms ended in different forms in HSE06 and r²SCAN, so part of their difference is one of structure. In HSE06's charge +2, +1 and 0 the defect's rebonding has left Si150 short of a bond, about 5 Å away and 2.6 Å into the amorphous SiO₂ from interface 1, strained Si₀.₇₅Ge₀.₂₅(110) under nitrided SiO₂. A carrier on such an atom counts as staying at the defect, but the place given doesn't follow it there.", "HSE06": -0.18, "HISS": 0.09, "TASK": -0.44, "r²SCAN": -0.38}], "agreement": {"margin": 0.05, "HISS against HSE06": {"on_each_member's_sign": {"agree": 0, "disagree": 1, "too_close_to_tell": 1}, "on_each_pair's_order": {"agree": 1, "disagree": 0}, "mean_difference": 0.285, "mean_absolute_difference_as_percent_of_the_mean_size": 247.8, "mean_absolute_difference_in_changes_between_members_as_percent_of_their_mean_size": 13.0}, "TASK against HSE06": {"on_each_member's_sign": {"agree": 1, "disagree": 0, "too_close_to_tell": 1}, "on_each_pair's_order": {"agree": 1, "disagree": 0}, "mean_difference": -0.265, "mean_absolute_difference_as_percent_of_the_mean_size": 230.4, "mean_absolute_difference_in_changes_between_members_as_percent_of_their_mean_size": 4.3}, "r²SCAN against HSE06": {"on_each_member's_sign": {"agree": 1, "disagree": 0, "too_close_to_tell": 1}, "on_each_pair's_order": {"agree": 1, "disagree": 0}, "mean_difference": -0.2, "mean_absolute_difference_as_percent_of_the_mean_size": 173.9, "mean_absolute_difference_in_changes_between_members_as_percent_of_their_mean_size": 0.0}}}, {"quantity": "the level 0/−1, in eV over the valence edge that each member names", "methods_and_checks": ["Plane-wave PAW DFT, with waves that fade out about a cutoff of 510 eV and end at 561, the one k-point (¼, ¼, ¼) and 0.01 eV of Gaussian smearing. The meta-GGA r²SCAN and the screened hybrid HSE06 each relaxed all the atoms, at a fixed lattice. Each cell is a periodic stack of 200 to 350 atoms or so, and a charge's images are corrected for in a model of layered dielectrics. Each charge has the lowest form that a search found near that site with the charge kept at the defect. Where a level lies outside the stack's gap, one of its charges is only metastable, and may lie several eV over a form that gives its carrier to the bands. A layer's band edges are calculated apart, in the same functional on a k-mesh, and lined up by the potential at its inner atoms. They are the bulk material's, and lack a thin layer's confinement, though a monolayer's are those of the lone sheet. A crystal's have r²SCAN's shift from spin–orbit coupling, which nothing else has, and a glass's lie in the tails of its bands. Against 10 measured levels of dangling bonds at Si and SiC under SiO₂, HSE06 was 0.58 eV off on average (28% of the gap). That failed our check, as it did no better between like cases than predicting no change. On Si its +1/0 levels were on average 0.31 eV too low (28%), and its 0/−1 levels 0.13 eV too high (12%). On SiC those of a C adatom over a second-layer C, which may not be the measured centre, were 2.01 eV too high (62%). Against 46 measured levels of main-group defects in bulk crystals, placed in the middle of such stacks' channels, HSE06 gave a value for 43, and was 0.13 eV off on average (7% of the gap). That missed our marks, but beat predicting no change between like cases. Against 24 measured levels of transition metals placed likewise, HSE06 was 0.18 eV off on average (13% of the gap). That passed our check. Against 9 measured levels in insulators, which are less surely assigned, HSE06 gave a value for 7, and was 0.54 eV off on average (8% of the insulator's calculated gap), mostly too low. That missed our marks, but beat predicting no change between like cases. Against 36 measured valence offsets at insulators, HSE06 was 0.73 eV off on average (36% of their size), mostly too low. That missed our marks, but beat predicting no change between like cases. HSE06's isotropic hyperfine couplings were a median of 22% from 9 measured ones. That missed our marks, but beat predicting no change between like cases."], "members": [{"member": "0%: a vacancy of Si, 2.7 Å into the Si from interface 1, Si(110) under nitrided SiO₂ (at Si103, which was bonded to four Si), from the valence edge of Si", "note": "In HSE06 these two charges are never the lowest together. In r²SCAN charge +2 lies 0.78 eV lower, by its relaxation alone, once the defect has moved to a site nearby, which isn't counted here. In r²SCAN charge +1 lies 0.51 eV lower, by its relaxation alone, once the defect has moved to a site nearby, which isn't counted here. In r²SCAN charge −2 lies 0.11 eV lower, by its relaxation alone, once the defect has moved to a site nearby, which isn't counted here. In HSE06's charge 0 a neighbouring Si has moved into the vacant site and left its own, which makes another defect. So a level between such a charge and another joins two different defects. In HSE06 these atoms have left their sites in the clean stack, by up to 2.1 Å: in charge +2, +1 and 0, O220. The energies and levels of such a charge include that rearrangement. In HSE06's charge +2, +1 and 0 the defect's rebonding has left Si150 short of a bond, about 5 Å away and 2.6 Å into the amorphous SiO₂ from interface 1, Si(110) under nitrided SiO₂. A carrier on such an atom counts as staying at the defect, but the place given doesn't follow it there.", "HSE06": 1.31, "HISS": 1.7, "TASK": 1.19, "r²SCAN": 0.87}, {"member": "25%: a vacancy of Si, 2.7 Å into the Si₀.₇₅Ge₀.₂₅ from interface 1, strained Si₀.₇₅Ge₀.₂₅(110) under nitrided SiO₂ (at Si103, which was bonded to two Ge and two Si), from the valence edge of Si₀.₇₅Ge₀.₂₅", "note": "In r²SCAN charge +2 lies 1.03 eV lower, by its relaxation alone, once the defect has moved to a site nearby, which isn't counted here. In r²SCAN charge +1 lies 0.36 eV lower, by its relaxation alone, once the defect has moved to a site nearby, which isn't counted here. In r²SCAN charge 0 lies 1.21 eV lower, by its relaxation alone, once the defect has moved to a site nearby, which isn't counted here. In HSE06's charge 0 a neighbouring Si has moved into the vacant site and left its own, which makes another defect. So a level between such a charge and another joins two different defects. In HSE06 these atoms have left their sites in the clean stack, by up to 2.0 Å: in charge +2, +1 and 0, O220. The energies and levels of such a charge include that rearrangement. In charge +2, +1, 0 and −2 the atoms ended in different forms in HSE06 and r²SCAN, so part of their difference is one of structure. In HSE06's charge +2, +1 and 0 the defect's rebonding has left Si150 short of a bond, about 5 Å away and 2.6 Å into the amorphous SiO₂ from interface 1, strained Si₀.₇₅Ge₀.₂₅(110) under nitrided SiO₂. A carrier on such an atom counts as staying at the defect, but the place given doesn't follow it there.", "HSE06": 0.69, "HISS": 1.07, "TASK": 0.65, "r²SCAN": 0.38}], "agreement": {"margin": 0.05, "HISS against HSE06": {"on_each_member's_sign": {"agree": 2, "disagree": 0}, "on_each_pair's_order": {"agree": 1, "disagree": 0}, "mean_difference": 0.385, "mean_absolute_difference_as_percent_of_the_mean_size": 38.5, "mean_absolute_difference_in_changes_between_members_as_percent_of_their_mean_size": 1.6}, "TASK against HSE06": {"on_each_member's_sign": {"agree": 2, "disagree": 0}, "on_each_pair's_order": {"agree": 1, "disagree": 0}, "mean_difference": -0.08, "mean_absolute_difference_as_percent_of_the_mean_size": 8.0, "mean_absolute_difference_in_changes_between_members_as_percent_of_their_mean_size": 12.9}, "r²SCAN against HSE06": {"on_each_member's_sign": {"agree": 2, "disagree": 0}, "on_each_pair's_order": {"agree": 1, "disagree": 0}, "mean_difference": -0.375, "mean_absolute_difference_as_percent_of_the_mean_size": 37.5, "mean_absolute_difference_in_changes_between_members_as_percent_of_their_mean_size": 21.0}}}, {"quantity": "the level −1/−2, in eV over the valence edge that each member names", "methods_and_checks": ["Plane-wave PAW DFT, with waves that fade out about a cutoff of 510 eV and end at 561, the one k-point (¼, ¼, ¼) and 0.01 eV of Gaussian smearing. The meta-GGA r²SCAN and the screened hybrid HSE06 each relaxed all the atoms, at a fixed lattice. Each cell is a periodic stack of 200 to 350 atoms or so, and a charge's images are corrected for in a model of layered dielectrics. Each charge has the lowest form that a search found near that site with the charge kept at the defect. Where a level lies outside the stack's gap, one of its charges is only metastable, and may lie several eV over a form that gives its carrier to the bands. A layer's band edges are calculated apart, in the same functional on a k-mesh, and lined up by the potential at its inner atoms. They are the bulk material's, and lack a thin layer's confinement, though a monolayer's are those of the lone sheet. A crystal's have r²SCAN's shift from spin–orbit coupling, which nothing else has, and a glass's lie in the tails of its bands. Against 10 measured levels of dangling bonds at Si and SiC under SiO₂, HSE06 was 0.58 eV off on average (28% of the gap). That failed our check, as it did no better between like cases than predicting no change. On Si its +1/0 levels were on average 0.31 eV too low (28%), and its 0/−1 levels 0.13 eV too high (12%). On SiC those of a C adatom over a second-layer C, which may not be the measured centre, were 2.01 eV too high (62%). Against 46 measured levels of main-group defects in bulk crystals, placed in the middle of such stacks' channels, HSE06 gave a value for 43, and was 0.13 eV off on average (7% of the gap). That missed our marks, but beat predicting no change between like cases. Against 24 measured levels of transition metals placed likewise, HSE06 was 0.18 eV off on average (13% of the gap). That passed our check. Against 9 measured levels in insulators, which are less surely assigned, HSE06 gave a value for 7, and was 0.54 eV off on average (8% of the insulator's calculated gap), mostly too low. That missed our marks, but beat predicting no change between like cases. Against 36 measured valence offsets at insulators, HSE06 was 0.73 eV off on average (36% of their size), mostly too low. That missed our marks, but beat predicting no change between like cases. HSE06's isotropic hyperfine couplings were a median of 22% from 9 measured ones. That missed our marks, but beat predicting no change between like cases."], "members": [{"member": "0%: a vacancy of Si, 2.7 Å into the Si from interface 1, Si(110) under nitrided SiO₂ (at Si103, which was bonded to four Si), from the valence edge of Si", "note": "In HSE06 these two charges are never the lowest together. In r²SCAN charge +2 lies 0.78 eV lower, by its relaxation alone, once the defect has moved to a site nearby, which isn't counted here. In r²SCAN charge +1 lies 0.51 eV lower, by its relaxation alone, once the defect has moved to a site nearby, which isn't counted here. In r²SCAN charge −2 lies 0.11 eV lower, by its relaxation alone, once the defect has moved to a site nearby, which isn't counted here. In HSE06's charge 0 a neighbouring Si has moved into the vacant site and left its own, which makes another defect. So a level between such a charge and another joins two different defects. In HSE06 these atoms have left their sites in the clean stack, by up to 2.1 Å: in charge +2, +1 and 0, O220. The energies and levels of such a charge include that rearrangement. In HSE06's charge +2, +1 and 0 the defect's rebonding has left Si150 short of a bond, about 5 Å away and 2.6 Å into the amorphous SiO₂ from interface 1, Si(110) under nitrided SiO₂. A carrier on such an atom counts as staying at the defect, but the place given doesn't follow it there.", "HSE06": 1.15, "HISS": 1.48, "TASK": 1.03, "r²SCAN": 0.92}, {"member": "25%: a vacancy of Si, 2.7 Å into the Si₀.₇₅Ge₀.₂₅ from interface 1, strained Si₀.₇₅Ge₀.₂₅(110) under nitrided SiO₂ (at Si103, which was bonded to two Ge and two Si), from the valence edge of Si₀.₇₅Ge₀.₂₅", "note": "In r²SCAN charge +2 lies 1.03 eV lower, by its relaxation alone, once the defect has moved to a site nearby, which isn't counted here. In r²SCAN charge +1 lies 0.36 eV lower, by its relaxation alone, once the defect has moved to a site nearby, which isn't counted here. In r²SCAN charge 0 lies 1.21 eV lower, by its relaxation alone, once the defect has moved to a site nearby, which isn't counted here. In HSE06's charge 0 a neighbouring Si has moved into the vacant site and left its own, which makes another defect. So a level between such a charge and another joins two different defects. In HSE06 these atoms have left their sites in the clean stack, by up to 2.0 Å: in charge +2, +1 and 0, O220. The energies and levels of such a charge include that rearrangement. In charge +2, +1, 0 and −2 the atoms ended in different forms in HSE06 and r²SCAN, so part of their difference is one of structure. In HSE06's charge +2, +1 and 0 the defect's rebonding has left Si150 short of a bond, about 5 Å away and 2.6 Å into the amorphous SiO₂ from interface 1, strained Si₀.₇₅Ge₀.₂₅(110) under nitrided SiO₂. A carrier on such an atom counts as staying at the defect, but the place given doesn't follow it there.", "HSE06": 0.91, "HISS": 1.22, "TASK": 0.8, "r²SCAN": 0.66}], "agreement": {"margin": 0.05, "HISS against HSE06": {"on_each_member's_sign": {"agree": 2, "disagree": 0}, "on_each_pair's_order": {"agree": 1, "disagree": 0}, "mean_difference": 0.32, "mean_absolute_difference_as_percent_of_the_mean_size": 31.1, "mean_absolute_difference_in_changes_between_members_as_percent_of_their_mean_size": 8.3}, "TASK against HSE06": {"on_each_member's_sign": {"agree": 2, "disagree": 0}, "on_each_pair's_order": {"agree": 1, "disagree": 0}, "mean_difference": -0.115, "mean_absolute_difference_as_percent_of_the_mean_size": 11.2, "mean_absolute_difference_in_changes_between_members_as_percent_of_their_mean_size": 4.2}, "r²SCAN against HSE06": {"on_each_member's_sign": {"agree": 2, "disagree": 0}, "on_each_pair's_order": {"agree": 1, "disagree": 0}, "mean_difference": -0.24, "mean_absolute_difference_as_percent_of_the_mean_size": 23.3, "mean_absolute_difference_in_changes_between_members_as_percent_of_their_mean_size": 8.3}}}, {"quantity": "the formation energy of charge +2, in eV, with atoms exchanged with their elements and the Fermi level at the valence edge that each member names", "methods_and_checks": ["Plane-wave PAW DFT, with waves that fade out about a cutoff of 510 eV and end at 561, the one k-point (¼, ¼, ¼) and 0.01 eV of Gaussian smearing. The meta-GGA r²SCAN and the screened hybrid HSE06 each relaxed all the atoms, at a fixed lattice. Each cell is a periodic stack of 200 to 350 atoms or so, and a charge's images are corrected for in a model of layered dielectrics. Each charge has the lowest form that a search found near that site with the charge kept at the defect. Where a level lies outside the stack's gap, one of its charges is only metastable, and may lie several eV over a form that gives its carrier to the bands. A layer's band edges are calculated apart, in the same functional on a k-mesh, and lined up by the potential at its inner atoms. They are the bulk material's, and lack a thin layer's confinement, though a monolayer's are those of the lone sheet. A crystal's have r²SCAN's shift from spin–orbit coupling, which nothing else has, and a glass's lie in the tails of its bands. Against 10 measured levels of dangling bonds at Si and SiC under SiO₂, HSE06 was 0.58 eV off on average (28% of the gap). That failed our check, as it did no better between like cases than predicting no change. On Si its +1/0 levels were on average 0.31 eV too low (28%), and its 0/−1 levels 0.13 eV too high (12%). On SiC those of a C adatom over a second-layer C, which may not be the measured centre, were 2.01 eV too high (62%). Against 46 measured levels of main-group defects in bulk crystals, placed in the middle of such stacks' channels, HSE06 gave a value for 43, and was 0.13 eV off on average (7% of the gap). That missed our marks, but beat predicting no change between like cases. Against 24 measured levels of transition metals placed likewise, HSE06 was 0.18 eV off on average (13% of the gap). That passed our check. Against 9 measured levels in insulators, which are less surely assigned, HSE06 gave a value for 7, and was 0.54 eV off on average (8% of the insulator's calculated gap), mostly too low. That missed our marks, but beat predicting no change between like cases. Against 36 measured valence offsets at insulators, HSE06 was 0.73 eV off on average (36% of their size), mostly too low. That missed our marks, but beat predicting no change between like cases. HSE06's isotropic hyperfine couplings were a median of 22% from 9 measured ones. That missed our marks, but beat predicting no change between like cases."], "members": [{"member": "0%: a vacancy of Si, 2.7 Å into the Si from interface 1, Si(110) under nitrided SiO₂ (at Si103, which was bonded to four Si), from the valence edge of Si", "note": "In r²SCAN charge +2 lies 0.78 eV lower, by its relaxation alone, once the defect has moved to a site nearby, which isn't counted here. In r²SCAN charge +1 lies 0.51 eV lower, by its relaxation alone, once the defect has moved to a site nearby, which isn't counted here. In r²SCAN charge −2 lies 0.11 eV lower, by its relaxation alone, once the defect has moved to a site nearby, which isn't counted here. In HSE06's charge 0 a neighbouring Si has moved into the vacant site and left its own, which makes another defect. So a level between such a charge and another joins two different defects. In HSE06 these atoms have left their sites in the clean stack, by up to 2.1 Å: in charge +2, +1 and 0, O220. The energies and levels of such a charge include that rearrangement. In HSE06's charge +2, +1 and 0 the defect's rebonding has left Si150 short of a bond, about 5 Å away and 2.6 Å into the amorphous SiO₂ from interface 1, Si(110) under nitrided SiO₂. A carrier on such an atom counts as staying at the defect, but the place given doesn't follow it there.", "HSE06": 3.16, "HISS": 3.1, "r²SCAN": 3.57}, {"member": "25%: a vacancy of Si, 2.7 Å into the Si₀.₇₅Ge₀.₂₅ from interface 1, strained Si₀.₇₅Ge₀.₂₅(110) under nitrided SiO₂ (at Si103, which was bonded to two Ge and two Si), from the valence edge of Si₀.₇₅Ge₀.₂₅", "note": "In r²SCAN charge +2 lies 1.03 eV lower, by its relaxation alone, once the defect has moved to a site nearby, which isn't counted here. In r²SCAN charge +1 lies 0.36 eV lower, by its relaxation alone, once the defect has moved to a site nearby, which isn't counted here. In r²SCAN charge 0 lies 1.21 eV lower, by its relaxation alone, once the defect has moved to a site nearby, which isn't counted here. In HSE06's charge 0 a neighbouring Si has moved into the vacant site and left its own, which makes another defect. So a level between such a charge and another joins two different defects. In HSE06 these atoms have left their sites in the clean stack, by up to 2.0 Å: in charge +2, +1 and 0, O220. The energies and levels of such a charge include that rearrangement. In charge +2, +1, 0 and −2 the atoms ended in different forms in HSE06 and r²SCAN, so part of their difference is one of structure. In HSE06's charge +2, +1 and 0 the defect's rebonding has left Si150 short of a bond, about 5 Å away and 2.6 Å into the amorphous SiO₂ from interface 1, strained Si₀.₇₅Ge₀.₂₅(110) under nitrided SiO₂. A carrier on such an atom counts as staying at the defect, but the place given doesn't follow it there.", "HSE06": 3.51, "HISS": 3.5, "r²SCAN": 4.28}], "agreement": {"margin": 0.05, "all methods": {"on_each_member's_sign": {"agree": 2, "disagree": 0}, "on_each_pair's_order": {"agree": 1, "disagree": 0}}, "HISS against HSE06": {"on_each_member's_sign": {"agree": 2, "disagree": 0}, "on_each_pair's_order": {"agree": 1, "disagree": 0}, "mean_difference": -0.035, "mean_absolute_difference_as_percent_of_the_mean_size": 1.0, "mean_absolute_difference_in_changes_between_members_as_percent_of_their_mean_size": 14.3}, "r²SCAN against HSE06": {"on_each_member's_sign": {"agree": 2, "disagree": 0}, "on_each_pair's_order": {"agree": 1, "disagree": 0}, "mean_difference": 0.59, "mean_absolute_difference_as_percent_of_the_mean_size": 17.7, "mean_absolute_difference_in_changes_between_members_as_percent_of_their_mean_size": 102.9}}}, {"quantity": "the formation energy of charge +1, in eV, with atoms exchanged with their elements and the Fermi level at the valence edge that each member names", "methods_and_checks": ["Plane-wave PAW DFT, with waves that fade out about a cutoff of 510 eV and end at 561, the one k-point (¼, ¼, ¼) and 0.01 eV of Gaussian smearing. The meta-GGA r²SCAN and the screened hybrid HSE06 each relaxed all the atoms, at a fixed lattice. Each cell is a periodic stack of 200 to 350 atoms or so, and a charge's images are corrected for in a model of layered dielectrics. Each charge has the lowest form that a search found near that site with the charge kept at the defect. Where a level lies outside the stack's gap, one of its charges is only metastable, and may lie several eV over a form that gives its carrier to the bands. A layer's band edges are calculated apart, in the same functional on a k-mesh, and lined up by the potential at its inner atoms. They are the bulk material's, and lack a thin layer's confinement, though a monolayer's are those of the lone sheet. A crystal's have r²SCAN's shift from spin–orbit coupling, which nothing else has, and a glass's lie in the tails of its bands. Against 10 measured levels of dangling bonds at Si and SiC under SiO₂, HSE06 was 0.58 eV off on average (28% of the gap). That failed our check, as it did no better between like cases than predicting no change. On Si its +1/0 levels were on average 0.31 eV too low (28%), and its 0/−1 levels 0.13 eV too high (12%). On SiC those of a C adatom over a second-layer C, which may not be the measured centre, were 2.01 eV too high (62%). Against 46 measured levels of main-group defects in bulk crystals, placed in the middle of such stacks' channels, HSE06 gave a value for 43, and was 0.13 eV off on average (7% of the gap). That missed our marks, but beat predicting no change between like cases. Against 24 measured levels of transition metals placed likewise, HSE06 was 0.18 eV off on average (13% of the gap). That passed our check. Against 9 measured levels in insulators, which are less surely assigned, HSE06 gave a value for 7, and was 0.54 eV off on average (8% of the insulator's calculated gap), mostly too low. That missed our marks, but beat predicting no change between like cases. Against 36 measured valence offsets at insulators, HSE06 was 0.73 eV off on average (36% of their size), mostly too low. That missed our marks, but beat predicting no change between like cases. HSE06's isotropic hyperfine couplings were a median of 22% from 9 measured ones. That missed our marks, but beat predicting no change between like cases."], "members": [{"member": "0%: a vacancy of Si, 2.7 Å into the Si from interface 1, Si(110) under nitrided SiO₂ (at Si103, which was bonded to four Si), from the valence edge of Si", "note": "In r²SCAN charge +2 lies 0.78 eV lower, by its relaxation alone, once the defect has moved to a site nearby, which isn't counted here. In r²SCAN charge +1 lies 0.51 eV lower, by its relaxation alone, once the defect has moved to a site nearby, which isn't counted here. In r²SCAN charge −2 lies 0.11 eV lower, by its relaxation alone, once the defect has moved to a site nearby, which isn't counted here. In HSE06's charge 0 a neighbouring Si has moved into the vacant site and left its own, which makes another defect. So a level between such a charge and another joins two different defects. In HSE06 these atoms have left their sites in the clean stack, by up to 2.1 Å: in charge +2, +1 and 0, O220. The energies and levels of such a charge include that rearrangement. In HSE06's charge +2, +1 and 0 the defect's rebonding has left Si150 short of a bond, about 5 Å away and 2.6 Å into the amorphous SiO₂ from interface 1, Si(110) under nitrided SiO₂. A carrier on such an atom counts as staying at the defect, but the place given doesn't follow it there.", "HSE06": 2.97, "HISS": 2.99, "r²SCAN": 3.26}, {"member": "25%: a vacancy of Si, 2.7 Å into the Si₀.₇₅Ge₀.₂₅ from interface 1, strained Si₀.₇₅Ge₀.₂₅(110) under nitrided SiO₂ (at Si103, which was bonded to two Ge and two Si), from the valence edge of Si₀.₇₅Ge₀.₂₅", "note": "In r²SCAN charge +2 lies 1.03 eV lower, by its relaxation alone, once the defect has moved to a site nearby, which isn't counted here. In r²SCAN charge +1 lies 0.36 eV lower, by its relaxation alone, once the defect has moved to a site nearby, which isn't counted here. In r²SCAN charge 0 lies 1.21 eV lower, by its relaxation alone, once the defect has moved to a site nearby, which isn't counted here. In HSE06's charge 0 a neighbouring Si has moved into the vacant site and left its own, which makes another defect. So a level between such a charge and another joins two different defects. In HSE06 these atoms have left their sites in the clean stack, by up to 2.0 Å: in charge +2, +1 and 0, O220. The energies and levels of such a charge include that rearrangement. In charge +2, +1, 0 and −2 the atoms ended in different forms in HSE06 and r²SCAN, so part of their difference is one of structure. In HSE06's charge +2, +1 and 0 the defect's rebonding has left Si150 short of a bond, about 5 Å away and 2.6 Å into the amorphous SiO₂ from interface 1, strained Si₀.₇₅Ge₀.₂₅(110) under nitrided SiO₂. A carrier on such an atom counts as staying at the defect, but the place given doesn't follow it there.", "HSE06": 3.14, "HISS": 3.2, "r²SCAN": 3.34}], "agreement": {"margin": 0.05, "all methods": {"on_each_member's_sign": {"agree": 2, "disagree": 0}, "on_each_pair's_order": {"agree": 1, "disagree": 0}}, "HISS against HSE06": {"on_each_member's_sign": {"agree": 2, "disagree": 0}, "on_each_pair's_order": {"agree": 1, "disagree": 0}, "mean_difference": 0.04, "mean_absolute_difference_as_percent_of_the_mean_size": 1.3, "mean_absolute_difference_in_changes_between_members_as_percent_of_their_mean_size": 23.5}, "r²SCAN against HSE06": {"on_each_member's_sign": {"agree": 2, "disagree": 0}, "on_each_pair's_order": {"agree": 1, "disagree": 0}, "mean_difference": 0.245, "mean_absolute_difference_as_percent_of_the_mean_size": 8.0, "mean_absolute_difference_in_changes_between_members_as_percent_of_their_mean_size": 52.9}}}, {"quantity": "the formation energy of charge 0, in eV, with atoms exchanged with their elements", "methods_and_checks": ["Plane-wave PAW DFT, with waves that fade out about a cutoff of 510 eV and end at 561, the one k-point (¼, ¼, ¼) and 0.01 eV of Gaussian smearing. The meta-GGA r²SCAN and the screened hybrid HSE06 each relaxed all the atoms, at a fixed lattice. Each cell is a periodic stack of 200 to 350 atoms or so, and a charge's images are corrected for in a model of layered dielectrics. Each charge has the lowest form that a search found near that site with the charge kept at the defect. Where a level lies outside the stack's gap, one of its charges is only metastable, and may lie several eV over a form that gives its carrier to the bands. A layer's band edges are calculated apart, in the same functional on a k-mesh, and lined up by the potential at its inner atoms. They are the bulk material's, and lack a thin layer's confinement, though a monolayer's are those of the lone sheet. A crystal's have r²SCAN's shift from spin–orbit coupling, which nothing else has, and a glass's lie in the tails of its bands. Against 10 measured levels of dangling bonds at Si and SiC under SiO₂, HSE06 was 0.58 eV off on average (28% of the gap). That failed our check, as it did no better between like cases than predicting no change. On Si its +1/0 levels were on average 0.31 eV too low (28%), and its 0/−1 levels 0.13 eV too high (12%). On SiC those of a C adatom over a second-layer C, which may not be the measured centre, were 2.01 eV too high (62%). Against 46 measured levels of main-group defects in bulk crystals, placed in the middle of such stacks' channels, HSE06 gave a value for 43, and was 0.13 eV off on average (7% of the gap). That missed our marks, but beat predicting no change between like cases. Against 24 measured levels of transition metals placed likewise, HSE06 was 0.18 eV off on average (13% of the gap). That passed our check. Against 9 measured levels in insulators, which are less surely assigned, HSE06 gave a value for 7, and was 0.54 eV off on average (8% of the insulator's calculated gap), mostly too low. That missed our marks, but beat predicting no change between like cases. Against 36 measured valence offsets at insulators, HSE06 was 0.73 eV off on average (36% of their size), mostly too low. That missed our marks, but beat predicting no change between like cases. HSE06's isotropic hyperfine couplings were a median of 22% from 9 measured ones. That missed our marks, but beat predicting no change between like cases."], "members": [{"member": "0%: a vacancy of Si, 2.7 Å into the Si from interface 1, Si(110) under nitrided SiO₂ (at Si103, which was bonded to four Si), from the valence edge of Si", "note": "In r²SCAN charge +2 lies 0.78 eV lower, by its relaxation alone, once the defect has moved to a site nearby, which isn't counted here. In r²SCAN charge +1 lies 0.51 eV lower, by its relaxation alone, once the defect has moved to a site nearby, which isn't counted here. In r²SCAN charge −2 lies 0.11 eV lower, by its relaxation alone, once the defect has moved to a site nearby, which isn't counted here. In HSE06's charge 0 a neighbouring Si has moved into the vacant site and left its own, which makes another defect. So a level between such a charge and another joins two different defects. In HSE06 these atoms have left their sites in the clean stack, by up to 2.1 Å: in charge +2, +1 and 0, O220. The energies and levels of such a charge include that rearrangement. In HSE06's charge +2, +1 and 0 the defect's rebonding has left Si150 short of a bond, about 5 Å away and 2.6 Å into the amorphous SiO₂ from interface 1, Si(110) under nitrided SiO₂. A carrier on such an atom counts as staying at the defect, but the place given doesn't follow it there.", "HSE06": 3.02, "HISS": 3.34, "r²SCAN": 3.1}, {"member": "25%: a vacancy of Si, 2.7 Å into the Si₀.₇₅Ge₀.₂₅ from interface 1, strained Si₀.₇₅Ge₀.₂₅(110) under nitrided SiO₂ (at Si103, which was bonded to two Ge and two Si), from the valence edge of Si₀.₇₅Ge₀.₂₅", "note": "In r²SCAN charge +2 lies 1.03 eV lower, by its relaxation alone, once the defect has moved to a site nearby, which isn't counted here. In r²SCAN charge +1 lies 0.36 eV lower, by its relaxation alone, once the defect has moved to a site nearby, which isn't counted here. In r²SCAN charge 0 lies 1.21 eV lower, by its relaxation alone, once the defect has moved to a site nearby, which isn't counted here. In HSE06's charge 0 a neighbouring Si has moved into the vacant site and left its own, which makes another defect. So a level between such a charge and another joins two different defects. In HSE06 these atoms have left their sites in the clean stack, by up to 2.0 Å: in charge +2, +1 and 0, O220. The energies and levels of such a charge include that rearrangement. In charge +2, +1, 0 and −2 the atoms ended in different forms in HSE06 and r²SCAN, so part of their difference is one of structure. In HSE06's charge +2, +1 and 0 the defect's rebonding has left Si150 short of a bond, about 5 Å away and 2.6 Å into the amorphous SiO₂ from interface 1, strained Si₀.₇₅Ge₀.₂₅(110) under nitrided SiO₂. A carrier on such an atom counts as staying at the defect, but the place given doesn't follow it there.", "HSE06": 2.96, "HISS": 3.29, "r²SCAN": 2.96}], "agreement": {"margin": 0.05, "all methods": {"on_each_member's_sign": {"agree": 2, "disagree": 0}, "on_each_pair's_order": {"agree": 0, "disagree": 0, "too_close_to_tell": 1}}, "HISS against HSE06": {"on_each_member's_sign": {"agree": 2, "disagree": 0}, "on_each_pair's_order": {"agree": 0, "disagree": 0, "too_close_to_tell": 1}, "mean_difference": 0.325, "mean_absolute_difference_as_percent_of_the_mean_size": 10.9, "mean_absolute_difference_in_changes_between_members_as_percent_of_their_mean_size": 16.7}, "r²SCAN against HSE06": {"on_each_member's_sign": {"agree": 2, "disagree": 0}, "on_each_pair's_order": {"agree": 1, "disagree": 0}, "mean_difference": 0.04, "mean_absolute_difference_as_percent_of_the_mean_size": 1.3, "mean_absolute_difference_in_changes_between_members_as_percent_of_their_mean_size": 133.3}}}, {"quantity": "the formation energy of charge −1, in eV, with atoms exchanged with their elements and the Fermi level at the valence edge that each member names", "methods_and_checks": ["Plane-wave PAW DFT, with waves that fade out about a cutoff of 510 eV and end at 561, the one k-point (¼, ¼, ¼) and 0.01 eV of Gaussian smearing. The meta-GGA r²SCAN and the screened hybrid HSE06 each relaxed all the atoms, at a fixed lattice. Each cell is a periodic stack of 200 to 350 atoms or so, and a charge's images are corrected for in a model of layered dielectrics. Each charge has the lowest form that a search found near that site with the charge kept at the defect. Where a level lies outside the stack's gap, one of its charges is only metastable, and may lie several eV over a form that gives its carrier to the bands. A layer's band edges are calculated apart, in the same functional on a k-mesh, and lined up by the potential at its inner atoms. They are the bulk material's, and lack a thin layer's confinement, though a monolayer's are those of the lone sheet. A crystal's have r²SCAN's shift from spin–orbit coupling, which nothing else has, and a glass's lie in the tails of its bands. Against 10 measured levels of dangling bonds at Si and SiC under SiO₂, HSE06 was 0.58 eV off on average (28% of the gap). That failed our check, as it did no better between like cases than predicting no change. On Si its +1/0 levels were on average 0.31 eV too low (28%), and its 0/−1 levels 0.13 eV too high (12%). On SiC those of a C adatom over a second-layer C, which may not be the measured centre, were 2.01 eV too high (62%). Against 46 measured levels of main-group defects in bulk crystals, placed in the middle of such stacks' channels, HSE06 gave a value for 43, and was 0.13 eV off on average (7% of the gap). That missed our marks, but beat predicting no change between like cases. Against 24 measured levels of transition metals placed likewise, HSE06 was 0.18 eV off on average (13% of the gap). That passed our check. Against 9 measured levels in insulators, which are less surely assigned, HSE06 gave a value for 7, and was 0.54 eV off on average (8% of the insulator's calculated gap), mostly too low. That missed our marks, but beat predicting no change between like cases. Against 36 measured valence offsets at insulators, HSE06 was 0.73 eV off on average (36% of their size), mostly too low. That missed our marks, but beat predicting no change between like cases. HSE06's isotropic hyperfine couplings were a median of 22% from 9 measured ones. That missed our marks, but beat predicting no change between like cases."], "members": [{"member": "0%: a vacancy of Si, 2.7 Å into the Si from interface 1, Si(110) under nitrided SiO₂ (at Si103, which was bonded to four Si), from the valence edge of Si", "note": "In r²SCAN charge +2 lies 0.78 eV lower, by its relaxation alone, once the defect has moved to a site nearby, which isn't counted here. In r²SCAN charge +1 lies 0.51 eV lower, by its relaxation alone, once the defect has moved to a site nearby, which isn't counted here. In r²SCAN charge −2 lies 0.11 eV lower, by its relaxation alone, once the defect has moved to a site nearby, which isn't counted here. In HSE06's charge 0 a neighbouring Si has moved into the vacant site and left its own, which makes another defect. So a level between such a charge and another joins two different defects. In HSE06 these atoms have left their sites in the clean stack, by up to 2.1 Å: in charge +2, +1 and 0, O220. The energies and levels of such a charge include that rearrangement. In HSE06's charge +2, +1 and 0 the defect's rebonding has left Si150 short of a bond, about 5 Å away and 2.6 Å into the amorphous SiO₂ from interface 1, Si(110) under nitrided SiO₂. A carrier on such an atom counts as staying at the defect, but the place given doesn't follow it there.", "HSE06": 4.33, "HISS": 5.04, "r²SCAN": 3.97}, {"member": "25%: a vacancy of Si, 2.7 Å into the Si₀.₇₅Ge₀.₂₅ from interface 1, strained Si₀.₇₅Ge₀.₂₅(110) under nitrided SiO₂ (at Si103, which was bonded to two Ge and two Si), from the valence edge of Si₀.₇₅Ge₀.₂₅", "note": "In r²SCAN charge +2 lies 1.03 eV lower, by its relaxation alone, once the defect has moved to a site nearby, which isn't counted here. In r²SCAN charge +1 lies 0.36 eV lower, by its relaxation alone, once the defect has moved to a site nearby, which isn't counted here. In r²SCAN charge 0 lies 1.21 eV lower, by its relaxation alone, once the defect has moved to a site nearby, which isn't counted here. In HSE06's charge 0 a neighbouring Si has moved into the vacant site and left its own, which makes another defect. So a level between such a charge and another joins two different defects. In HSE06 these atoms have left their sites in the clean stack, by up to 2.0 Å: in charge +2, +1 and 0, O220. The energies and levels of such a charge include that rearrangement. In charge +2, +1, 0 and −2 the atoms ended in different forms in HSE06 and r²SCAN, so part of their difference is one of structure. In HSE06's charge +2, +1 and 0 the defect's rebonding has left Si150 short of a bond, about 5 Å away and 2.6 Å into the amorphous SiO₂ from interface 1, strained Si₀.₇₅Ge₀.₂₅(110) under nitrided SiO₂. A carrier on such an atom counts as staying at the defect, but the place given doesn't follow it there.", "HSE06": 3.65, "HISS": 4.36, "r²SCAN": 3.34}], "agreement": {"margin": 0.05, "all methods": {"on_each_member's_sign": {"agree": 2, "disagree": 0}, "on_each_pair's_order": {"agree": 1, "disagree": 0}}, "HISS against HSE06": {"on_each_member's_sign": {"agree": 2, "disagree": 0}, "on_each_pair's_order": {"agree": 1, "disagree": 0}, "mean_difference": 0.71, "mean_absolute_difference_as_percent_of_the_mean_size": 17.8, "mean_absolute_difference_in_changes_between_members_as_percent_of_their_mean_size": 0.0}, "r²SCAN against HSE06": {"on_each_member's_sign": {"agree": 2, "disagree": 0}, "on_each_pair's_order": {"agree": 1, "disagree": 0}, "mean_difference": -0.335, "mean_absolute_difference_as_percent_of_the_mean_size": 8.4, "mean_absolute_difference_in_changes_between_members_as_percent_of_their_mean_size": 7.4}}}, {"quantity": "the formation energy of charge −2, in eV, with atoms exchanged with their elements and the Fermi level at the valence edge that each member names", "methods_and_checks": ["Plane-wave PAW DFT, with waves that fade out about a cutoff of 510 eV and end at 561, the one k-point (¼, ¼, ¼) and 0.01 eV of Gaussian smearing. The meta-GGA r²SCAN and the screened hybrid HSE06 each relaxed all the atoms, at a fixed lattice. Each cell is a periodic stack of 200 to 350 atoms or so, and a charge's images are corrected for in a model of layered dielectrics. Each charge has the lowest form that a search found near that site with the charge kept at the defect. Where a level lies outside the stack's gap, one of its charges is only metastable, and may lie several eV over a form that gives its carrier to the bands. A layer's band edges are calculated apart, in the same functional on a k-mesh, and lined up by the potential at its inner atoms. They are the bulk material's, and lack a thin layer's confinement, though a monolayer's are those of the lone sheet. A crystal's have r²SCAN's shift from spin–orbit coupling, which nothing else has, and a glass's lie in the tails of its bands. Against 10 measured levels of dangling bonds at Si and SiC under SiO₂, HSE06 was 0.58 eV off on average (28% of the gap). That failed our check, as it did no better between like cases than predicting no change. On Si its +1/0 levels were on average 0.31 eV too low (28%), and its 0/−1 levels 0.13 eV too high (12%). On SiC those of a C adatom over a second-layer C, which may not be the measured centre, were 2.01 eV too high (62%). Against 46 measured levels of main-group defects in bulk crystals, placed in the middle of such stacks' channels, HSE06 gave a value for 43, and was 0.13 eV off on average (7% of the gap). That missed our marks, but beat predicting no change between like cases. Against 24 measured levels of transition metals placed likewise, HSE06 was 0.18 eV off on average (13% of the gap). That passed our check. Against 9 measured levels in insulators, which are less surely assigned, HSE06 gave a value for 7, and was 0.54 eV off on average (8% of the insulator's calculated gap), mostly too low. That missed our marks, but beat predicting no change between like cases. Against 36 measured valence offsets at insulators, HSE06 was 0.73 eV off on average (36% of their size), mostly too low. That missed our marks, but beat predicting no change between like cases. HSE06's isotropic hyperfine couplings were a median of 22% from 9 measured ones. That missed our marks, but beat predicting no change between like cases."], "members": [{"member": "0%: a vacancy of Si, 2.7 Å into the Si from interface 1, Si(110) under nitrided SiO₂ (at Si103, which was bonded to four Si), from the valence edge of Si", "note": "In r²SCAN charge +2 lies 0.78 eV lower, by its relaxation alone, once the defect has moved to a site nearby, which isn't counted here. In r²SCAN charge +1 lies 0.51 eV lower, by its relaxation alone, once the defect has moved to a site nearby, which isn't counted here. In r²SCAN charge −2 lies 0.11 eV lower, by its relaxation alone, once the defect has moved to a site nearby, which isn't counted here. In HSE06's charge 0 a neighbouring Si has moved into the vacant site and left its own, which makes another defect. So a level between such a charge and another joins two different defects. In HSE06 these atoms have left their sites in the clean stack, by up to 2.1 Å: in charge +2, +1 and 0, O220. The energies and levels of such a charge include that rearrangement. In HSE06's charge +2, +1 and 0 the defect's rebonding has left Si150 short of a bond, about 5 Å away and 2.6 Å into the amorphous SiO₂ from interface 1, Si(110) under nitrided SiO₂. A carrier on such an atom counts as staying at the defect, but the place given doesn't follow it there.", "HSE06": 5.48, "HISS": 6.52, "r²SCAN": 4.9}, {"member": "25%: a vacancy of Si, 2.7 Å into the Si₀.₇₅Ge₀.₂₅ from interface 1, strained Si₀.₇₅Ge₀.₂₅(110) under nitrided SiO₂ (at Si103, which was bonded to two Ge and two Si), from the valence edge of Si₀.₇₅Ge₀.₂₅", "note": "In r²SCAN charge +2 lies 1.03 eV lower, by its relaxation alone, once the defect has moved to a site nearby, which isn't counted here. In r²SCAN charge +1 lies 0.36 eV lower, by its relaxation alone, once the defect has moved to a site nearby, which isn't counted here. In r²SCAN charge 0 lies 1.21 eV lower, by its relaxation alone, once the defect has moved to a site nearby, which isn't counted here. In HSE06's charge 0 a neighbouring Si has moved into the vacant site and left its own, which makes another defect. So a level between such a charge and another joins two different defects. In HSE06 these atoms have left their sites in the clean stack, by up to 2.0 Å: in charge +2, +1 and 0, O220. The energies and levels of such a charge include that rearrangement. In charge +2, +1, 0 and −2 the atoms ended in different forms in HSE06 and r²SCAN, so part of their difference is one of structure. In HSE06's charge +2, +1 and 0 the defect's rebonding has left Si150 short of a bond, about 5 Å away and 2.6 Å into the amorphous SiO₂ from interface 1, strained Si₀.₇₅Ge₀.₂₅(110) under nitrided SiO₂. A carrier on such an atom counts as staying at the defect, but the place given doesn't follow it there.", "HSE06": 4.56, "HISS": 5.58, "r²SCAN": 4.0}], "agreement": {"margin": 0.05, "all methods": {"on_each_member's_sign": {"agree": 2, "disagree": 0}, "on_each_pair's_order": {"agree": 1, "disagree": 0}}, "HISS against HSE06": {"on_each_member's_sign": {"agree": 2, "disagree": 0}, "on_each_pair's_order": {"agree": 1, "disagree": 0}, "mean_difference": 1.03, "mean_absolute_difference_as_percent_of_the_mean_size": 20.5, "mean_absolute_difference_in_changes_between_members_as_percent_of_their_mean_size": 2.2}, "r²SCAN against HSE06": {"on_each_member's_sign": {"agree": 2, "disagree": 0}, "on_each_pair's_order": {"agree": 1, "disagree": 0}, "mean_difference": -0.57, "mean_absolute_difference_as_percent_of_the_mean_size": 11.4, "mean_absolute_difference_in_changes_between_members_as_percent_of_their_mean_size": 2.2}}}]}